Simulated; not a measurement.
{"formula": "MgCO3", "space_group": "R-3c", "property": "relaxed structure and ground state", "method": {"name": "r²SCAN", "program": "dft", "in_general": "The crystal is relaxed with density functional theory in a plane-wave PAW code, using r²SCAN, a meta-GGA functional, with spin. DFT starts from a learned potential's guess (PET-MAD or PET-OMat) where that lies near the starting structure, and from the starting structure too where the guess goes far. A few collinear magnetic orders are tried wherever a moment survives, and the relaxation keeps the starting symmetry unless such an order lowers it. All this is at 0 K, for perfectly ordered crystals, without zero-point energy, spin–orbit coupling, a Hubbard U or long-range dispersion forces."}, "values": {"volume_Å3_per_atom": 9.28, "density_g_per_cm3": 3.02, "formation_energy_eV_per_atom": -2.211, "cohesive_energy_eV_per_atom": 5.78, "band_gap_eV": 5.82, "least_direct_gap_eV": 6.42, "magnetic_order": "none"}, "structure": {"cell": {"a": 4.636, "c": 14.949}, "sites": [["Mg", "6b", 0, 0, 0], ["C", "6a", 0, 0, 0.25], ["O", "18e", 0.277, 0, 0.25]], "relaxed_in": "r²SCAN", "starting_structure": "a measured one from the Crystallography Open Database", "before_relaxation": {"space_group": "R-3c", "cell": {"a": 4.635, "c": 15.019}, "sites": [["Mg", "6b", 0, 0, 0], ["C", "6a", 0, 0, 0.25], ["O", "18e", 0.2778, 0, 0.25]]}}, "measured": ["Measured at 297 K: a = 4.635 Å and c = 15.019 Å (Markgraf and Reeder, American Mineralogist 70, 590, 1985; COD 9000971). The relaxed volume is 0.4% smaller. In the measured cell, the relaxed fractional coordinates put every atom within 0.01 Å of its measured place."], "notes_on_the_results": {"notes": ["Relaxed MgCO₃: space group R-3c, 10 atoms in the primitive cell, 9.28 Å³ per atom, 3.02 g/cm³", "Neighbours: Mg has 6 O at 2.10 Å [MgO₆ octahedron]. C has 3 O at 1.28 Å. O has 1 C at 1.28 Å and 2 Mg at 2.10 Å. The shortest Mg–Mg distance is 3.66 Å.", "Formation energy: −2.211 eV per atom, from hcp Mg (space group P6_3/mmc), graphite (space group P6_3/mmc) and O₂ molecules.", "Cohesive energy: 5.78 eV per atom, from free atoms. The elements' own are Mg 1.71, C 7.61, O 2.84.", "Magnetism: no moments survive from a start with parallel spins.", "Band gap (r²SCAN): 5.82 eV, indirect, from a point near k = (0.31, 0.31, 0) to a point near k = (0, 0, 1). The least direct gap is 6.42 eV, at a point near k = (0.02, 0.02, 0.67). Here k is in the reciprocal axes of the conventional cell."]}, "run_times": {"this_calculation": ["r²SCAN single point, 2 runs (10 atoms): 6 s (448 k-points) and 20 s (100 k-points, spin-polarised) on 4 vCPUs (Intel Xeon).", "r²SCAN relaxation (10 atoms, 100 k-points, 5 steps): 38 s on 4 vCPUs (Intel Xeon).", "r²SCAN single point with band energies, 3 runs (10 atoms, 100 k-points): from 4 s (bands at 29 k-points) to 14 s (bands at 92 k-points) on 4 vCPUs (Intel Xeon), summing to 22 s.", "Together these used 5.7 vCPU-minutes."]}}